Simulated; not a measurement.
{"formula": "CsRbSrF4", "space_group": "I4mm", "property": "effective masses", "method": {"name": "r²SCAN without spin–orbit coupling or phonons, as the bare bands' conductivity masses, averaged over each edge's carriers at 300 K", "program": "The DFT code and BoltzTraP2 26.3.1", "known_error": "We have no test on bands as narrow as its holes', whose masses depend strongly on the functional, and whose real carriers often hop as small polarons, while in our tests the electrons' masses of 12 semiconductors were 8% off HSE06's."}, "notes": ["A carrier's mass is the harmonic mean over directions.", "The distance to the next band is the least at one k-point, among the states within 0.1 eV of the edge.", "A density-of-states mass gives the effective density of states at 300 K, and can lie under the conductivity mass where a band isn't parabolic.", "Values are capped at 50 mₑ. A heavier mass is only rough, and the interpolation's noise can make it far too light.", "The remaining notes are on the crystal's structure and ground state.", "The gap of a halide in r²SCAN is typically 25 to 35% too narrow, by our tests."], "structure": {"cell": {"a": 4.711, "c": 14.573}, "sites": [["Cs", "2a", 0, 0, 0], ["Rb", "2a", 0, 0, 0.2939], ["Sr", "2a", 0, 0, 0.648], ["F", "2a", 0, 0, 0.4823], ["F", "2a", 0, 0, 0.8106], ["F", "4b", 0, 0.5, 0.1538]], "relaxed_in": "r²SCAN", "starting_structure": "a calculated one from the Alexandria database"}, "values": {"electron_mass_mₑ": 0.52, "electron_masses_by_direction_mₑ": {"in the ab plane": 0.49, "along c": 0.59}, "electron_density_of_states_mass_mₑ": 0.52, "effective_density_of_conduction_states_at_300_K_per_cm3": 9.3e+18, "conduction_bottom_at": "Γ", "distance_to_the_next_conduction_band_eV": 1.51, "hole_mass_mₑ": "over 50", "hole_masses_by_direction_mₑ": {"in the ab plane": "over 50", "along c": 42}, "hole_density_of_states_mass_mₑ": 42, "effective_density_of_valence_states_at_300_K_per_cm3": 6.8e+21, "valence_top_at": "Γ", "distance_to_the_next_valence_band_eV": 0.14}, "ground_state": {"method": "r²SCAN", "program": "dft", "energy_above_hull_meV_per_atom": 47, "magnetic_order": "none"}, "notes_on_the_results": {"notes": ["Holes, whose edge lies at Γ: 390 mₑ in the ab plane and 42.0 along c, with a harmonic mean of 100. Their density-of-states mass, with all bands and valleys, is 42.1 mₑ. At the edge's own wavevector, the next band lies 0.20 eV lower. Among the states within 0.1 eV of the edge, that vertical distance falls to about 0.14 eV."]}, "run_times": {"this_property": ["r²SCAN single point with band energies, 4 runs (7 atoms, 75 k-points): from 7 s (bands at 1 k-point) to 18 s (bands at 63 k-points) on 4 vCPUs (Intel Xeon), summing to 54 s.", "r²SCAN single point with band energies, 2 runs (7 atoms, 75 k-points, bands at 320 k-points): 10 to 12 s each on 16 vCPUs (Intel Xeon).", "BoltzTraP2, band interpolation and Boltzmann transport (7 atoms, 6 bands, 134 irreducible k-points): 4 s on 4 vCPUs (AMD EPYC).", "Together these used 9.7 vCPU-minutes."]}}